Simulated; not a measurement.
{"formula": "Ba3IrO5", "space_group": "Immm", "property": "Mössbauer parameters", "of": {"nucleus": "193Ir"}, "method": {"name": "r²SCAN", "program": "our DFT code", "known_error": "In our tests its isomer shifts missed 7 measured ones by 0.12 mm/s on average, of a range of 2.5, but none was in an alloy."}, "notes": ["The parameters are for atoms at rest. They are calculated with harder PAW data than usual. Velocities are for the γ ray of 73 keV. The splitting has the sign of eQVzz, for the ground level's tabulated quadrupole moment Q of +751 mb (Stone, IAEA, INDC(NDS)-0833, 2021).", "The hyperfine field rests on the calculated magnetic order, leaves out its orbital and dipolar parts, which can be as large, and isn't given as a value. It has hardly been tested at this nucleus, and may be several times off.", "The isomer shift is against Ir metal, from the density at the nucleus by a straight line that is fitted to the measured shifts of 7 sites. So few sites make the known error itself unsure, and five of them are complex ions, which we calculated in salts of our own choice. We have compared this nucleus's splitting with measurement in only one oxide, where they agreed.", "Spin–orbit coupling is left out, which can move the gradients at and beside Ir. In our tests it moved some heavy elements' by next to nothing, and Bi's in Bi₂Se₃ by over half.", "The gradients are those of the magnetic state, whose order, uneven filling of the orbitals or slight distortion can give a site a gradient or an asymmetry that the structure's symmetry forbids.", "In our repeats, our DFT code's and VASP's largest splittings of this nucleus differed by over a quarter in 8 of 34 crystals.", "The gradient at Ir depends on how its open d shell is filled, which spin–orbit coupling, left out here, can change. In our tests on four salts of Fe with nearly degenerate d orbitals, the splittings were mostly 1.6 to 3 times too large.", "The remaining notes are on the crystal's structure and ground state.", "Without a U, r²SCAN can turn an insulating oxide or halide with moments into a metal.", "r²SCAN can give a metal moments that are too large, or that the real one lacks, and can choose the wrong order."], "caution": "The crystal's structure or ground state is in some doubt; see the notes after the results.", "structure": {"cell": {"a": 3.881, "b": 6.183, "c": 12.504}, "sites": [["Ba", "2a", 0, 0, 0], ["Ba", "4j", 0.5, 0, 0.2855], ["Ir", "2c", 0.5, 0.5, 0], ["O", "2d", 0.5, 0, 0.5], ["O", "8l", 0, 0.2368, 0.3815]], "relaxed_in": "r²SCAN", "starting_structure": "a calculated one, made by putting other elements into a structure from the Materials Project or the Crystallography Open Database and relaxing it with the learned potential PET-OMat"}, "values": {"sites": {"Ir": {"isomer_shift_mm_per_s": -1.18, "contact_hyperfine_field_T": null}}}, "ground_state": {"method": "r²SCAN", "program": "our DFT code", "energy_above_hull_meV_per_atom": 21, "magnetic_order": "ferromagnetic", "kind_of_order_is_decided_in_this_method": false}, "notes_on_the_results": {"notes": ["At Ir, a coarser mesh of k-points changes the quadrupole splitting by 0.26 mm/s.", "At Ir the calculation gives a contact hyperfine field of zero.", "By Löwdin's projections, Ir's d orbitals hold 7.06 electrons, and dxy + dx²−y² − (dxz + dyz)/2 − dz² is +0.37, with z along the axis of Vzz. These counts move charge from anions to cations, so they compare only between sites with like neighbours, and to about 0.03 electron. A positive imbalance makes Vzz more positive, but uneven p orbitals, which aren't counted, often outweigh it.", "The remaining notes are on the crystal's structure and ground state.", "The magnetic order is undecided, since the lowest states are too close to rank with confidence.", "Spin–orbit coupling takes the ground state's largest spin moment from 0.35 to 0.22 μB."]}, "run_times": {"this_property": ["Our DFT code, r²SCAN single point with electric field gradients (9 atoms, 3,000 k-points, spin-polarised, 800 eV cutoff): 12 min on 32 vCPUs (AMD EPYC).", "Our DFT code, r²SCAN single point with electric field gradients (9 atoms, 1,280 k-points, spin-polarised, 800 eV cutoff): 63 s on 16 vCPUs (AMD EPYC).", "Our DFT code, r²SCAN single point (9 atoms, 648 k-points, spin-polarised): 21 s on 16 vCPUs (AMD EPYC).", "Together these used 6.5 vCPU-hours."]}}